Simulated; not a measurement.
{"formula": "Ca2Rh3P3", "space_group": "Immm", "property": "Bader charges", "method": {"name": "r²SCAN, with Bader's analysis of the density", "program": "our DFT code", "known_error": "In our tests on over 100 crystals, our DFT code's and VASP's mean charges of an element differed by 0.01 e in the median, and by about 0.3 e at most, in perchlorates, where our DFT code's match a calculation with all the electrons."}, "notes": ["Sites are numbered by element in the order of the structure's list, and are given only where an element's atoms differ by 0.05 e or more.", "A Bader charge is not an oxidation state: in a salt it's usually smaller, and in an alloy it also counts how the atoms share the space.", "Our own script averages the atoms' charges, and gives any maximum of the density on a bond between two like atoms of a non-metal or metalloid to those atoms.", "Electrons between the atoms, as in an electride, count as an atom's unless the density has a maximum there."], "structure": {"cell": {"a": 3.979, "b": 4.019, "c": 33.642}, "sites": [["Ca", "4i", 0, 0, 0.1753], ["Ca", "4j", 0.5, 0, 0.0723], ["Rh", "2a", 0, 0, 0], ["Rh", "2c", 0.5, 0.5, 0], ["Rh", "4j", 0.5, 0, 0.2526], ["Rh", "4j", 0.5, 0, 0.39], ["P", "4i", 0, 0, 0.2887], ["P", "4i", 0, 0, 0.3562], ["P", "4j", 0.5, 0, 0.4583]], "relaxed_in": "r²SCAN", "starting_structure": "a calculated one, made by putting other elements into a structure from the Materials Project or the Crystallography Open Database and relaxing it with the learned potential PET-OMat"}, "values": {"mean_charges_e": {"Ca": 1.41, "Rh": -0.42, "P": -0.53}, "charges_of_unlike_sites_e": {"Rh1": -0.25, "Rh2": -0.24, "Rh3": -0.28, "Rh4": -0.73, "P1": -0.37, "P2": -0.71, "P3": -0.51}, "mean_basin_volumes_Å3": {"Ca": 12.4, "Rh": 18.7, "P": 17.9}}, "ground_state": {"method": "r²SCAN", "program": "our DFT code", "energy_above_hull_meV_per_atom": 41, "magnetic_order": "none"}, "notes_on_the_results": {"notes": ["The remaining notes are on the crystal's structure and ground state.", "Another structure of this formula, one from OQMD in space group Pmmn, lies 31 meV per atom below the crystal."]}, "run_times": {"this_property": ["Our DFT code, r²SCAN single point with Bader charges (16 atoms, 324 k-points): 22 s on 16 vCPUs (Intel Xeon)."]}}